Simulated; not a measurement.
{"formula": "Sr2AgAu", "space_group": "P2_1/m", "property": "Mössbauer parameters", "of": {"nucleus": "197Au"}, "method": {"name": "r²SCAN", "program": "dft", "known_error": "Those of linear gold(I) were 11 to 38% too small, and those of square-planar gold(III) up to 1.9 mm/s off, most of all where the measured one is near zero."}, "notes": ["Spin–orbit coupling is left out, which can move the gradients at and beside Au. In our tests it moved some heavy elements' by next to nothing, and Bi's in Bi₂Se₃ by over half.", "The line was fitted to shifts from −1.47 to +2.45 mm/s, so one outside that range may be further off."], "values": {"sites": {"Au": {"isomer_shift_mm_per_s": null, "quadrupole_splitting_mm_per_s": 1.4, "Vzz_1e21_V_per_m2": 12.7, "asymmetry": 0.49, "Vzz_axis": "along c"}}}, "structure": {"cell": {"a": 6.271, "b": 4.728, "c": 8.759, "beta": 110.5}, "sites": [["Sr", "2e", 0.2182, 0.25, 0.4331], ["Sr", "2e", 0.2254, 0.25, 0.9277], ["Ag", "2e", 0.647, 0.25, 0.7858], ["Au", "2e", 0.6433, 0.25, 0.2867]], "relaxed_in": "r²SCAN", "starting_structure": "a calculated one from the Alexandria database"}, "ground_state": {"method": "r²SCAN", "program": "dft", "energy_above_hull_meV_per_atom": 0, "magnetic_order": "none"}, "notes_on_the_results": {"notes": ["The parameters are for atoms at rest. Velocities are for the γ ray of 77.3 keV. The splitting has the sign of eQVzz, for the ground level's tabulated quadrupole moment Q of +547 mb (Stone, IAEA, INDC(NDS)-0833, 2021).", "At Au the isomer shift comes out as +6.46 mm/s.", "By Löwdin's projections in the DFT code, Au's d orbitals hold 9.71 electrons, and dxy + dx²−y² − (dxz + dyz)/2 − dz² is 0.00, with z along the axis of Vzz. These counts move charge from anions to cations, so they compare only between sites with like neighbours, and to about 0.03 electron. A positive imbalance makes Vzz more positive, but uneven p orbitals, which aren't counted, often outweigh it.", "The isomer shift is against a source in Pt, from the density at the nucleus by a straight line that is fitted to the measured shifts of 12 sites. It misses those by nearly a fifth of their range, so the shift isn't given as a value."]}, "run_times": {"this_property": ["r²SCAN single point with electric field gradients (8 atoms, 1,650 k-points): 40 s on 16 vCPUs (Intel Xeon).", "r²SCAN single point with electric field gradients on a coarser k-mesh as a check (8 atoms, 756 k-points): 2.3 min on 4 vCPUs (Intel Xeon).", "r²SCAN single point (8 atoms, 378 k-points): 10 s on 16 vCPUs (AMD EPYC).", "Together these used 23 vCPU-minutes."]}}